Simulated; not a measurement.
{"formula": "TlBaVSe4", "space_group": "P2_1/m", "property": "relaxed structure and formation energy", "method": {"name": "r²SCAN+rVV10", "program": "our DFT code"}, "notes": ["A learned potential took the relaxation's first steps, and DFT finished it. No distortion of lower symmetry was looked for, except any that an order of spins or orbitals brings, so the crystal may be unstable against one.", "The values with spin–orbit coupling rest on a further run, with no atom moved. All the others leave it out. In our tests on six compounds, our DFT code and VASP differed by 0.01 eV per atom on average in the coupling's effect on the formation energy.", "The hull is built from a list of measured and predicted phases of these elements, in the same method. Most of those were relaxed by a learned potential and then loosely by DFT, which in a few left the potential's cell as it was.", "In our tests the cohesive energies of 22 transition metals missed by 0.4 eV per atom on average, and a compound carries its elements' errors in proportion.", "Without spin–orbit coupling, which lowers free atoms of Tl, Pb, Bi and Po, the cohesive energy is too high.", "A label such as Se1 counts that element's sites, in the structure's order.", "Our list of phases has no other structure of this formula, so none was compared.", "The gap in r²SCAN+rVV10 is typically 20 to 30% too narrow, by our tests."], "structure": {"cell": {"a": 6.894, "b": 6.95, "c": 9.234, "beta": 108.37}, "sites": [["Tl", "2e", 0.2006, 0.25, 0.4217], ["Ba", "2e", 0.2804, 0.25, 0.9679], ["V", "2e", 0.6833, 0.25, 0.7834], ["Se", "2e", 0.8412, 0.25, 0.043], ["Se", "2e", 0.9055, 0.25, 0.6494], ["Se", "4f", 0.4722, 0.5067, 0.7175]], "relaxed_in": "r²SCAN+rVV10", "before_relaxation": {"source": "a calculated one from the Alexandria database", "space_group": "P2_1/m", "cell": {"a": 7.202, "b": 7.052, "c": 9.328, "beta": 106.81}, "sites": [["Tl", "2e", 0.2349, 0.25, 0.4402], ["Ba", "2e", 0.2695, 0.25, 0.9594], ["V", "2e", 0.6946, 0.25, 0.7932], ["Se", "2e", 0.85, 0.25, 0.0465], ["Se", "2e", 0.903, 0.25, 0.6509], ["Se", "4f", 0.4908, 0.5065, 0.7325]]}}, "values": {"formation_energy_eV_per_atom": -1.191, "energy_above_hull_meV_per_atom": 0, "cohesive_energy_eV_per_atom": 4.09, "band_gap_eV": 1.26, "gap_is_direct": false, "least_direct_gap_eV": 1.4, "density_g_per_cm3": 5.6, "volume_Å3_per_atom": 29.99, "magnetic_order": "none", "formation_energy_with_spin_orbit_eV_per_atom": -1.168, "band_gap_with_spin_orbit_eV": 1.25, "least_direct_gap_with_spin_orbit_eV": 1.38, "dimensions_of_bonding": 3, "is_polar": false, "nearest_neighbours_Å": {"V–Se": 2.25, "Ba–Se": 3.25, "Tl–Se": 3.31}, "neighbours": {"Tl": "8 Se at 3.31 to 3.59 Å", "Ba": "9 Se at 3.25 to 3.71 Å and 1 V at 3.69 Å", "V": "4 Se (1 at 2.25, 2 at 2.26 and 1 at 2.30 Å) [VSe₄ tetrahedron, angles 104 to 113°]", "Se1": "1 V at 2.30 Å, 4 Ba (1 at 3.31, 2 at 3.57 and 1 at 3.71 Å) and 1 Tl at 3.59 Å", "Se2": "1 V at 2.25 Å, 1 Ba at 3.25 Å and 3 Tl (1 at 3.36 and 2 at 3.57 Å)", "Se3": "1 V at 2.26 Å, 2 Tl at 3.31 and 3.38 Å and 2 Ba at 3.33 and 3.49 Å"}, "shortest_distances_of_other_pairs_Å": {"Tl–V": 3.9}, "lowest_mixture_of_other_formulas": [{"formula": "Tl3VSe4", "space_group": "I-43m", "share_of_atoms": 0.381, "formation_energy_eV_per_atom": -0.632, "structure_is_from": "the Materials Project"}, {"formula": "V5Se8", "space_group": "C2/m", "share_of_atoms": 0.248, "formation_energy_eV_per_atom": -0.987, "structure_is_from": "the Materials Project"}, {"formula": "BaSe", "space_group": "Fm-3m", "share_of_atoms": 0.2, "formation_energy_eV_per_atom": -2.395, "structure_is_from": "the Materials Project"}, {"formula": "BaSe3", "space_group": "P-42_1m", "share_of_atoms": 0.171, "formation_energy_eV_per_atom": -1.266, "structure_is_from": "the Materials Project"}], "energy_above_that_mixture_meV_per_atom": -10}, "notes_on_the_results": {"notes": ["Through its 8 Se, Tl shares faces with 2 Ba, edges with 4 Tl, 2 Ba and 3 V, and corners with 2 Tl, 5 Ba and 2 V. Through its 9 Se, Ba shares faces with 2 Tl, 2 Ba and 1 V, edges with 2 Tl, 2 Ba and 3 V, and corners with 5 Tl and 4 Ba. Through its 4 Se, V shares a face with 1 Ba, edges with 3 Tl and 3 Ba, and corners with 2 Tl.", "The formation energy is relative to hcp Tl, bcc Ba, bcc V and trigonal Se.", "No moments survive from a start with parallel spins.", "The band gap is indirect, from the zone-boundary point k = (0.5, 0, 0) to Γ. The least direct gap lies at the zone-boundary point k = (0.5, 0, 0). Here k is in the reciprocal axes of the conventional cell."], "on_the_method": {"known_error": "On compounds with a large volume per atom in our tests, it missed measured formation enthalpies by 0.06 eV per atom and volumes by 1.7% on average. Its competing phases and elements may have used any of our builds. Put on one zero, their energies agreed within 0.13 meV per atom in nine of ten, but about one magnetic run in fifty ended in another state."}}, "run_times": {"relaxation_and_ground_state": ["The learned potential PET-OMat, first guess at the structure, which DFT may not use (14 atoms): 12 s on 4 vCPUs (AMD EPYC).", "Our DFT code, r²SCAN+rVV10 single point, 2 runs (14 atoms): 17 s (18 k-points) and 35 s (24 k-points, spin-polarised) on 4 vCPUs (Intel Xeon).", "Our DFT code, r²SCAN+rVV10 relaxation, 2 runs (14 atoms): 15 s (96 k-points, 2 steps) and 21 s (24 k-points, 7 steps) on 16 vCPUs (Intel Xeon).", "Our DFT code, r²SCAN+rVV10 single point with band energies, 2 runs (14 atoms, 24 k-points): 9 s (bands at 22 k-points) and 12 s (bands at 76 k-points) on 16 vCPUs.", "Our DFT code, r²SCAN+rVV10+SOC single point with band energies (14 atoms, 18 k-points, bands at 14 k-points): 21 s on 16 vCPUs (Intel Xeon).", "Together these used 25 vCPU-minutes."]}}